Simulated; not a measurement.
{"formula": "Sc11Pt4Ga9", "space_group": "Cmmm", "property": "orbital make-up of the electronic states", "method": {"name": "r²SCAN, with Löwdin's projections of the states", "program": "our DFT code", "known_error": "In our tests on 61 crystals, our DFT code and VASP agreed within 0.05 eV on a centre and 1 point on a share nine times in ten, but another choice of orbitals often changes a share by 10 to 60% of itself, and typically moves a centre by 0.1 eV, or by 0.3 for an early metal's d and 0.7 for a metal's p."}, "notes": ["Our DFT code projects the states on free atoms' orbitals, made orthogonal by Löwdin's method, and our own script averages over energy, so counts and shares are approximate.", "A shell's centre is the mean energy of the middle 80% of its filled states, over all its element's atoms, and its marks are the means around their 10% and 90% points. Its count includes its share of the bonds, so a formally empty shell has one too.", "Energies are from the Fermi level, and states are counted down to −12 eV, or −17 for Sc 3d, Ga 4s and Ga 4p. A shell may have gaps between its marks, so its centre is a mean and needn't be a level. Weight in a distant band can pull a mark far out, and the centre too.", "Densities of states are of both spins, and are converged to about 5%, except beside narrow peaks and in dips. Those at the Fermi level are averaged over about 0.1 eV, so beside a steep edge they take in its tail.", "The rest of the states lies in shells that aren't named, such as most elements' outer s, or in no orbital, as between the atoms. Most metals' empty p shells aren't projected on, so their neighbours' counts and shares take in part of that weight.", "The d shell of Sc is wide enough to take in part of the neighbours' states, so its weight in the filled states and at the Fermi level can be too high.", "These states are calculated without spin–orbit coupling, which would split Pt 5d."], "structure": {"cell": {"a": 13.315, "b": 20.102, "c": 3.323}, "sites": [["Sc", "2a", 0, 0, 0], ["Sc", "4g", 0.2999, 0, 0], ["Sc", "4i", 0, 0.1619, 0], ["Sc", "4i", 0, 0.3691, 0], ["Sc", "8p", 0.2349, 0.1743, 0], ["Pt", "8q", 0.1564, 0.3976, 0.5], ["Ga", "2c", 0.5, 0, 0.5], ["Ga", "8q", 0.1036, 0.263, 0.5], ["Ga", "8q", 0.1402, 0.072, 0.5]], "relaxed_in": "r²SCAN", "starting_structure": "a calculated one from the Alexandria database"}, "values": {"filled_shells": {"Sc 3d": {"electrons_per_atom": 1.9, "centre_eV": -2.26, "lower_mark_eV": -5.6, "upper_mark_eV": -0.3}, "Pt 5d": {"electrons_per_atom": 8.9, "centre_eV": -4.12, "lower_mark_eV": -5.1, "upper_mark_eV": -2.7}, "Ga 4s": {"electrons_per_atom": 1.2, "centre_eV": -6.6, "lower_mark_eV": -8.6, "upper_mark_eV": -2.9}, "Ga 4p": {"electrons_per_atom": 2.5, "centre_eV": -2.66, "lower_mark_eV": -6.2, "upper_mark_eV": -0.7}}, "states_at_the_fermi_level_per_eV_per_atom": 0.43, "mean_states_per_eV_per_atom_in_ranges_from_the_fermi_level": {"−1.5 to 0 eV": 0.5, "−0.3 to 0 eV": 0.46, "0 to 0.3 eV": 0.46, "0 to 1.5 eV": 0.65}, "shares_at_the_fermi_level_percent": {"Sc 3d": 64, "Ga 4p": 20, "Pt 5d": 5, "Ga 4s": 2, "the rest": 10}, "states_at_the_fermi_level_per_eV_per_atom_of_its_element": {"Sc 3d": 0.6, "Pt 5d": 0.12, "Ga 4s": 0.027, "Ga 4p": 0.23}}, "ground_state": {"method": "r²SCAN", "program": "our DFT code", "energy_above_hull_meV_per_atom": 26, "magnetic_order": "none"}, "notes_on_the_results": {"notes": ["Within 1.5 eV of the Fermi level the density of states, per eV and atom and averaged over about 0.1 eV, is highest (1.03) at the upper end of that range. Within 1.5 eV of the Fermi level it is lowest (0.41) at −0.55 eV."]}, "run_times": {"this_property": ["Our DFT code, r²SCAN single point with density of states (24 atoms, 176 k-points, 720-point k-mesh for the density of states): 82 s on 16 vCPUs (AMD EPYC)."]}}